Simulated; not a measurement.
{"formula": "RbTlPbF6", "space_group": "P312", "property": "Bader charges", "method": {"name": "r²SCAN, with Bader's analysis of the density", "program": "our DFT code", "known_error": "In our tests on over 100 crystals, our DFT code's and VASP's mean charges of an element differed by 0.01 e in the median, and by about 0.3 e at most, in perchlorates, where our DFT code's match a calculation with all the electrons."}, "notes": ["A Bader charge is not an oxidation state: in a salt it's usually smaller, and in an alloy it also counts how the atoms share the space.", "Our own script averages the atoms' charges, and gives any maximum of the density on a bond between two like atoms of a non-metal or metalloid to those atoms.", "The values leave out spin–orbit coupling.", "The remaining notes are on the crystal's structure and ground state.", "The gap of a halide in r²SCAN is typically 25 to 35% too narrow, by our tests."], "values": {"mean_charges_e": {"Rb": 0.93, "Tl": 1.92, "Pb": 1.62, "F": -0.74}, "mean_basin_volumes_Å3": {"Rb": 28.3, "Tl": 15.6, "Pb": 23.4, "F": 18.6}}, "structure": {"cell": {"a": 6.343, "c": 5.472}, "sites": [["Rb", "1a", 0, 0, 0], ["Tl", "1d", "1/3", "2/3", 0.5], ["Pb", "1f", "2/3", "1/3", 0.5], ["F", "6l", 0.0304, 0.3872, 0.2885]], "relaxed_in": "r²SCAN", "starting_structure": "a calculated one from the Alexandria database"}, "ground_state": {"method": "r²SCAN", "program": "our DFT code", "energy_above_hull_meV_per_atom": 69, "magnetic_order": "none"}, "notes_on_the_results": {"notes": ["The basins leave out 6% of the cell, where the density is under 0.001 electrons per bohr³."]}, "run_times": {"this_property": ["Our DFT code, r²SCAN single point with Bader charges (9 atoms, 252 k-points): 22 s on 4 vCPUs (Intel Xeon)."]}}